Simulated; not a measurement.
{"formula": "Al2MoO6", "space_group": "P4_2/mnm", "property": "effective masses", "method": {"name": "r²SCAN without spin–orbit coupling or phonons, as the bare bands' conductivity masses, averaged over each edge's carriers at 300 K", "program": "The DFT code and BoltzTraP2 26.3.1"}, "notes": ["A carrier's mass is the harmonic mean over directions.", "The distance to the next band is the least at one k-point, among the states within 0.1 eV of the edge.", "The remaining notes are on the crystal's structure and ground state.", "The gap in r²SCAN is typically 20 to 30% too narrow, by our tests."], "caution": "Some of these results are doubtful; see the notes after them.", "values": {"electron_mass_mₑ": 1.1, "electron_masses_by_direction_mₑ": {"in the ab plane": 2.0, "along c": 0.62}, "electron_density_of_states_mass_mₑ": 1.3, "effective_density_of_conduction_states_at_300_K_per_cm3": 3.6e+19, "conduction_bottom_at": "Γ", "distance_to_the_next_conduction_band_eV": 0.85, "hole_mass_mₑ": 1.7, "hole_masses_by_direction_mₑ": {"in the ab plane": 1.5, "along c": 2.3}, "hole_density_of_states_mass_mₑ": 1.7, "effective_density_of_valence_states_at_300_K_per_cm3": 5.8e+19, "valence_top_at": "Γ", "distance_to_the_next_valence_band_eV": 0.37}, "structure": {"cell": {"a": 4.486, "c": 8.572}, "sites": [["Al", "4e", 0, 0, 0.336], ["Mo", "2a", 0, 0, 0], ["O", "4f", 0.305, 0.305, 0], ["O", "8j", 0.3019, 0.3019, 0.3339]], "relaxed_in": "r²SCAN", "starting_structure": "a calculated one from the Alexandria database"}, "ground_state": {"method": "r²SCAN", "program": "dft", "energy_above_hull_meV_per_atom": 60, "magnetic_order": "none"}, "notes_on_the_results": {"notes": ["The gap of these bands, 1.22 eV, is well under HSE06's with spin–orbit coupling, 2.21, so their edges may be other states than the real ones, or have other shapes."], "on_the_method": {"known_error": "These bands' gap is far from HSE06's, which our tests don't cover, and a light band's mass can then be off by a factor of two or more."}}, "run_times": {"this_property": ["r²SCAN single point with band energies, 2 runs (18 atoms, 75 k-points): 6 s (bands at 9 k-points) and 9 s (bands at 40 k-points) on 4 vCPUs (AMD EPYC).", "r²SCAN single point with band energies, 4 runs (18 atoms, 75 k-points): from 5 s (bands at 125 k-points) to 10 s (bands at 320 k-points) on 16 vCPUs (AMD EPYC), summing to 30 s.", "BoltzTraP2, band interpolation and Boltzmann transport (18 atoms, 3 bands, 242 irreducible k-points): 8 s on 4 vCPUs (AMD EPYC).", "Together these used 9.5 vCPU-minutes."]}}